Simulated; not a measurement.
{"formula": "AgSnO(AsO4)", "space_group": "C2/c", "property": "phonon spectrum", "method": {"name": "harmonic phonons by finite displacements in r²SCAN", "program": "The DFT code for the forces and phonopy 4.13 for the interpolation, with our own scripts for the force constants and sums", "known_error": "In our tests of r²SCAN on insulators without moments, the highest optical frequency at Γ, without any longitudinal shift, was typically 1.3% from the measured one (91 crystals) and the entropy at 298 K 1.2% (62), with nine in ten within about 6 and 4%, but one soft polar mode was 30% too low."}, "notes": ["The force constants are from frozen waves at 6 distinct wavevectors, on a superlattice that is at least 11 Å across.", "The LO–TO splitting is from Born charges and ε∞ found by perturbation theory with r²SCAN.", "The optical frequencies at Γ are without the shift of the longitudinal modes.", "The sums over the modes are given whether or not the crystal survives to each temperature, and leave out anharmonicity and thermal expansion.", "An instability between the calculated wavevectors could be missed, as could a weak one to a uniform strain.", "The Debye temperature is that of a Debye spectrum with the same mean frequency, and can lie far from the usual one, which rests on the sound waves.", "Wavevectors q are in the reciprocal axes of the conventional cell. After ≡ comes the shortest equivalent one.", "The values leave out spin–orbit coupling.", "The remaining notes are on the crystal's structure and ground state.", "r²SCAN puts Cu's and Ag's filled d levels too high, so such a compound's gap is typically 0.8 to 1.5 eV too narrow, and can close."], "caution": "Some of these results are doubtful; see the notes after them.", "structure": {"cell": {"a": 6.998, "b": 9.05, "c": 7.32, "beta": 114.95}, "sites": [["Ag", "4e", 0, 0.3321, 0.25], ["Sn", "4a", 0, 0, 0], ["As", "4e", 0, 0.6819, 0.25], ["O", "4e", 0, 0.0788, 0.25], ["O", "8f", 0.1032, 0.2114, 0.6235], ["O", "8f", 0.1838, 0.4315, 0.9159]], "relaxed_in": "r²SCAN", "starting_structure": "a calculated one from the Alexandria database"}, "values": {"has_imaginary_modes": false, "highest_frequency_cm-1": 895, "optical_frequencies_at_gamma_cm-1": [45, 51, 52, 92, 94, 110, 120, 120, 134, 151, 170, 170, 174, 192, 211, 219, 224, 234, 243, 261, 262, 274, 278, 297, 336, 374, 377, 400, 402, 406, 418, 458, 463, 471, 487, 687, 764, 773, 785, 793, 796, 813, 848, 852, 876], "highest_longitudinal_frequency_at_gamma_cm-1": 879, "frequencies_at_zone_boundary_cm-1": {"q = (1/2, 1/2, 0)": [33, 47, 59, 75, 81, 84, 102, 102, 112, 122, 129, 142, 156, 159, 171, 177, 177, 202, 203, 216, 232, 256, 258, 276, 286, 292, 308, 318, 361, 392, 397, 409, 421, 436, 459, 461, 473, 505, 697, 764, 777, 796, 809, 812, 825, 849, 857, 889], "q = (1, 0, 0) ≡ (0, 1, 0)": [38, 45, 51, 76, 87, 88, 94, 108, 121, 127, 136, 141, 148, 172, 190, 190, 202, 207, 216, 218, 218, 224, 229, 282, 282, 295, 300, 326, 368, 389, 399, 403, 438, 444, 456, 469, 470, 494, 685, 764, 783, 804, 812, 813, 833, 848, 864, 877], "q = (1/2, 1/2, 1/2)": [45, 48, 64, 70, 80, 83, 97, 100, 110, 121, 131, 151, 164, 167, 173, 191, 199, 200, 209, 220, 233, 234, 246, 272, 280, 287, 308, 313, 370, 381, 400, 409, 417, 427, 460, 467, 478, 493, 724, 746, 777, 794, 804, 804, 833, 841, 864, 895], "q = (0, 0, 1/2)": [46, 46, 58, 58, 73, 73, 98, 98, 112, 112, 147, 147, 156, 156, 181, 181, 207, 207, 212, 212, 236, 236, 266, 266, 282, 282, 322, 322, 389, 389, 393, 393, 410, 410, 462, 462, 479, 479, 743, 743, 777, 777, 795, 795, 850, 850, 880, 880], "q = (1, 0, 1/2) ≡ (0, 1, 1/2)": [47, 47, 70, 70, 83, 83, 112, 112, 132, 132, 144, 144, 168, 168, 179, 179, 204, 204, 208, 208, 220, 220, 267, 267, 272, 272, 317, 317, 379, 379, 403, 403, 440, 440, 462, 462, 474, 474, 725, 725, 793, 793, 811, 811, 839, 839, 876, 876]}, "dispersion_cm-1": {"(ζ, 0, 0)": {"ζ = 0": [0, 0, 0, 45, 51, 52, 92, 97, 110, 120, 123, 134, 151, 170, 171, 175, 192, 211, 220, 234, 243, 261, 262, 262, 278, 297, 324, 336, 374, 377, 400, 402, 406, 418, 458, 471, 487, 487, 687, 765, 773, 785, 796, 808, 848, 852, 872, 876], "ζ = 1/2*": [33, 46, 60, 68, 69, 86, 105, 108, 117, 126, 134, 144, 153, 154, 171, 179, 181, 201, 216, 224, 231, 242, 255, 269, 290, 291, 304, 328, 373, 375, 399, 414, 419, 427, 451, 463, 491, 493, 698, 764, 789, 792, 800, 811, 832, 846, 870, 876], "ζ = 1": [38, 45, 51, 76, 87, 88, 94, 108, 121, 127, 136, 141, 148, 172, 190, 190, 202, 207, 216, 218, 218, 224, 229, 282, 282, 295, 300, 326, 368, 389, 399, 403, 438, 444, 456, 469, 470, 494, 685, 764, 783, 804, 812, 813, 833, 848, 864, 877]}, "(0, ζ, 0)": {"ζ = 0": [0, 0, 0, 45, 51, 52, 92, 94, 110, 120, 120, 134, 151, 170, 171, 174, 192, 219, 224, 229, 234, 243, 262, 274, 278, 281, 297, 350, 374, 377, 400, 403, 406, 458, 460, 463, 471, 505, 687, 764, 773, 785, 793, 813, 843, 852, 876, 879], "ζ = 1/2*": [26, 42, 46, 57, 68, 89, 101, 102, 114, 123, 127, 135, 142, 158, 173, 184, 188, 210, 221, 224, 231, 238, 254, 279, 281, 292, 300, 331, 371, 382, 398, 399, 429, 452, 453, 470, 471, 501, 686, 764, 778, 797, 798, 812, 838, 850, 871, 879], "ζ = 1": [38, 45, 51, 76, 87, 88, 94, 108, 121, 127, 136, 141, 148, 172, 190, 190, 202, 207, 216, 218, 218, 224, 229, 282, 282, 295, 300, 326, 368, 389, 399, 403, 438, 444, 456, 469, 470, 494, 685, 764, 783, 804, 812, 813, 833, 848, 864, 877]}, "(0, 0, ζ)": {"ζ = 0": [0, 0, 0, 45, 51, 57, 92, 95, 110, 120, 120, 134, 151, 170, 171, 191, 192, 211, 220, 234, 243, 254, 261, 262, 278, 287, 297, 336, 377, 399, 400, 402, 406, 418, 458, 463, 471, 487, 687, 773, 781, 785, 796, 802, 848, 852, 875, 876], "ζ = 1/4*": [27, 37, 48, 51, 65, 75, 91, 92, 104, 118, 135, 142, 151, 164, 173, 186, 191, 211, 217, 234, 238, 246, 261, 262, 282, 285, 305, 333, 380, 394, 395, 403, 408, 412, 460, 462, 474, 484, 705, 774, 775, 781, 796, 796, 849, 851, 878, 878], "ζ = 1/2": [46, 46, 58, 58, 73, 73, 98, 98, 112, 112, 147, 147, 156, 156, 181, 181, 207, 207, 212, 212, 236, 236, 266, 266, 282, 282, 322, 322, 389, 389, 393, 393, 410, 410, 462, 462, 479, 479, 743, 743, 777, 777, 795, 795, 850, 850, 880, 880]}}, "density_of_states": {"bin_width_cm-1": 50, "percent_of_modes": [5, 10, 11, 11, 10, 8, 4, 6, 7, 8, 0, 0, 0, 1, 2, 6, 7, 4]}, "mean_frequency_cm-1": 358, "mean_frequency_by_element_cm-1": {"Ag": 88, "Sn": 203, "As": 328, "O": 448}, "debye_temperature_of_the_mean_frequency_K": 686, "widest_gap_cm-1": 180, "branch_groups": [{"branches": 28, "range_cm-1": [0, 350], "kinetic_energy_percent": {"O": 46, "Ag": 21, "Sn": 19, "As": 14}}, {"branches": 10, "range_cm-1": [361, 505], "kinetic_energy_percent": {"O": 83, "As": 11}}, {"branches": 6, "range_cm-1": [685, 819], "kinetic_energy_percent": {"O": 86, "As": 13}}, {"branches": 4, "range_cm-1": [825, 895], "kinetic_energy_percent": {"O": 92}}], "zero_point_energy_meV_per_atom": 66.5, "vibrational_free_energy_meV_per_atom": {"50 K": 66, "100 K": 64, "200 K": 52, "298 K": 32, "600 K": -65, "1000 K": -247}, "vibrational_entropy_J_per_K_mol_atoms": {"50 K": 2.5, "100 K": 7.2, "200 K": 15.9, "298 K": 22.8, "600 K": 37.6, "1000 K": 49.6}, "isochoric_heat_capacity_J_per_K_mol_atoms": {"50 K": 4.4, "100 K": 9.5, "200 K": 15.6, "298 K": 18.9, "600 K": 22.9, "1000 K": 24.1}, "isochoric_specific_heat_at_298_K_J_per_g_K": 0.397, "mean_on_site_force_constant_N_per_m": {"Ag": 67, "Sn": 411, "As": 746, "O": 251}, "rms_displacement_along_one_axis_at_298_K_Å": null, "rms_displacement_along_one_axis_at_0_K_Å": null, "rms_displacement_by_axis_at_298_K_Å": null}, "ground_state": {"method": "r²SCAN", "program": "dft", "energy_above_hull_meV_per_atom": 2, "magnetic_order": "none"}, "notes_on_the_results": {"notes": ["No mode is imaginary at the wavevectors that were calculated. Between them the interpolation dips to 4i cm⁻¹ in a few modes, which is probably its own error.", "The zone's boundary is listed only where a wave doubles the cell. The softest mode there has 74% of its kinetic energy on Ag and 13% on Sn, and moves the atoms mostly along c. Ag moves furthest.", "The displacements are unsettled and may be far off, and the sums at 50 to 200 K are less sure than the rest, since they rest on the longest waves, which the interpolation makes too soft.", "The dispersion's lines are in the reciprocal axes of the conventional cell, and run from Γ up to the wave that doubles the primitive cell. A point with * is interpolated, which is least sure for the lowest branches, and can make a real mode imaginary. At ζ = 0 the longitudinal modes have their shift for that direction. Here the interpolation may well make the lowest modes too soft."]}, "run_times": {"this_property": ["r²SCAN single point (16 atoms, 128 k-points): 29 s on 4 vCPUs (Intel Xeon).", "r²SCAN single point, 122 runs: from 9 s (16 atoms, 128 k-points) to 37 s (32 atoms, 64 k-points) on 16 vCPUs (AMD EPYC), summing to 49 min.", "r²SCAN DFPT permittivity and Born charges with their ground state (16 atoms, 120 k-points, further k-points of its own for the field's response): 76 s on 16 vCPUs (AMD EPYC).", "phonopy, phonon spectrum and thermal properties from given force constants (16 atoms): 5 s on 4 vCPUs (AMD EPYC).", "phonopy, phonon density of states from given force constants (16 atoms): 3 s on 4 vCPUs (AMD EPYC).", "phonopy, phonon dispersion from given force constants (16 atoms): 2 s on 4 vCPUs (AMD EPYC).", "Together these used 13 vCPU-hours."]}}